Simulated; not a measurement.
{"formula": "Ba5As3", "space_group": "P6_3/mcm", "property": "band gap and magnetic moments under pressure", "method": {"name": "r²SCAN+rVV10, from cells of slightly less and more volume with the shape and atoms relaxed, at 0 K", "program": "dft", "known_error": "In our tests of r²SCAN on nine mostly stiff crystals without moments, the gap's dE/d ln V was on average 1.0 eV from the measured one and its dE/dP 7 meV per GPa, though a soft crystal's error per GPa can be many times that, and those tests say nothing of a magnet's slopes."}, "notes": ["The remaining notes are on the crystal's structure and ground state.", "r²SCAN+rVV10 can choose the wrong magnetic order, or give one to a crystal that really has none."], "caution": "Some of these results are doubtful; see the notes after them.", "structure": {"cell": {"a": 9.472, "c": 7.598}, "sites": [["Ba", "4d", "1/3", "2/3", 0], ["Ba", "6g", 0.2574, 0, 0.25], ["As", "6g", 0.6079, 0, 0.25]], "relaxed_in": "r²SCAN+rVV10", "starting_structure": "a calculated one from the Materials Project"}, "values": {"gap_slope_with_pressure_meV_per_GPa": 34.6, "gap_slope_with_log_volume_eV": -1.02, "least_direct_gap_slope_with_log_volume_eV": -1.04, "log_moment_slope_with_log_volume": 0.03, "hydrostatic_bulk_modulus_GPa": 29.5}, "ground_state": {"method": "r²SCAN+rVV10", "program": "dft", "energy_above_hull_meV_per_atom": 0, "band_gap_eV": 0.21, "magnetic_order": "ferromagnetic", "kind_of_order_is_decided_in_this_method": false}, "notes_on_the_results": {"notes": ["With 1% less and more volume (steps of 0.01 in ln V), and the shape and atoms relaxed, in the same magnetic order, the pressure changes by +0.30 and −0.29 GPa, which is a bulk modulus of 29.5 GPa. Each 1% of volume changes a by 0.17% and c by 0.65%.", "The r²SCAN+rVV10 gap changes by +9 meV when squeezed and by −11 meV when stretched, so dE/d ln V is −1.02 eV and dE/dP is 34.6 meV per GPa.", "The least direct gap changes by +10 meV when squeezed and by −11 meV when stretched, so its dE/d ln V is −1.04 eV and its dE/dP is 35.3 meV per GPa.", "The integral of the spin density's size, which is 0.13 μB per atom, changes by −0.03% when squeezed and by +0.03% when stretched, so d ln m/d ln V is 0.03. The net moment doesn't change.", "Its elastic constants didn't settle whether the structure is mechanically stable, and these results are for it with its symmetry kept.", "The remaining notes are on the crystal's structure and ground state.", "In r²SCAN+rVV10, a gap as narrow as this crystal's is often half the real one, or less."]}, "run_times": {"this_property": ["r²SCAN+rVV10 relaxation in a fixed cell, 5 runs (16 atoms, 80 k-points, spin-polarised): from 11 s (1 step) to 24 s (3 steps) on 16 vCPUs (AMD EPYC), summing to 89 s.", "r²SCAN+rVV10 single point with band energies, 3 runs (16 atoms, 80 k-points, bands at 42 k-points, spin-polarised): 25 to 29 s each on 16 vCPUs (AMD EPYC), summing to 81 s.", "Together these used 45 vCPU-minutes."]}}